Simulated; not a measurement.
{"formula": "Y5ScAl3", "space_group": "P-62m", "property": "magnetic ground state among collinear orders", "method": {"name": "r²SCAN", "program": "dft", "known_error": "On metals with no moment on V to Ni or in an f shell in our tests, it told rightly whether a magnet has a net moment or is an antiferromagnet in 4 of 7, gave moments to 7 of 18 that have no magnetic order, and made weak magnets' moments several times too large. Its competing phases and elements may have used any of our builds. Put on one zero, their energies agreed within 0.13 meV per atom in nine of ten, but about one magnetic run in fifty ended in another state."}, "notes": ["The moments are spins alone, and a site's is that within a sphere whose radius is about 0.4 of its atom's shortest bond.", "A label such as Y3 counts that element's sites, in the structure's order.", "The polarisation is averaged over about 0.1 eV."], "caution": "Some of these results are doubtful; see the notes after them.", "structure": {"cell": {"a": 9.028, "c": 6.588}, "sites": [["Y", "3f", 0.3048, 0, 0], ["Y", "3g", 0.6629, 0, 0.5], ["Y", "4h", "1/3", "2/3", 0.2389], ["Sc", "2e", 0, 0, 0.276], ["Al", "3f", 0.6445, 0, 0], ["Al", "3g", 0.3245, 0, 0.5]], "relaxed_in": "r²SCAN", "starting_structure": "a calculated one from the Alexandria database"}, "values": {"magnetic_order": "ferromagnetic", "kind_of_order_is_decided_in_this_method": false, "net_moment_μB_per_formula_unit": 2.51, "magnetisation_T": 0.13, "site_moments_μB": {"Y3": 0.23, "Y1": 0.17, "Y2": 0.14, "Sc": 0.44, "Al1": -0.05, "Al2": -0.04}, "spin_polarisation_at_fermi_level_percent": 48, "list_of_orders_from_another_structure_or_filling": [{"order": "spins opposed in half of the Y–Y pairs at 3.29 Å, none at 5.21 Å and none of the Sc–Y pairs at 5.21 Å (0.2 μB on only 2/5 of the Y and 0.2 μB on Sc)", "energy_meV_per_magnetic_atom": -0.7}, {"order": "parallel spins on Y with Sc opposed (0.2 μB on only 2/5 of the Y and 0.1 μB on Sc)", "energy_meV_per_magnetic_atom": 0}, {"order": "spins opposed in none of the Y–Y pairs at 3.29 Å, none at 5.21 Å and all of the Sc–Y pairs at 5.21 Å (0.2 μB on only 2/5 of the Y and 0.2 μB on Sc)", "energy_meV_per_magnetic_atom": 0.8}]}, "ground_state": {"method": "r²SCAN", "program": "dft", "energy_above_hull_meV_per_atom": 20}, "notes_on_the_results": {"notes": ["By their coarse meshes of k-points, the list's energies can be several meV off.", "The runs in the list of orders had another structure, spin state or filling of the orbitals than the ground state, so their energies don't measure the coupling of its spins.", "The crystal's relaxation began in space group P6_3/mcm with 18 atoms in the primitive cell, and didn't keep that symmetry.", "The magnetic order is undecided, since an order that lay near or below parallel spins in rougher runs has no final run on this structure. The values are for the lowest that has one. DFT often gives a metal weak moments that the real one lacks, so this one's may not be real.", "This is the lowest state found from 14 collinear starts. The list's distances and energies, per magnetic atom, are from rougher runs with fewer k-points, on the structure to which parallel spins first relaxed. With the two compared states relaxed and with the full k-points, the best other state (spins opposed in none of the Y–Y pairs at 3.29 Å, none at 5.21 Å and all of Sc–Y at 5.21 Å) lies 8.0 meV per magnetic atom higher. The list leaves out further states. The atoms that count as magnetic here are 2/5 of the Y and all of the Sc.", "Parallel spins end 18.1 meV per magnetic atom lower from a later start than from their first one, which may come from another structure, other moments or another filling of the orbitals.", "Another order, which lay 1.4 meV per magnetic atom above parallel spins in the rougher runs, has no final run on this state's structure. So their lead may be smaller."]}}